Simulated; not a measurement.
{"formula": "ScN", "space_group": "Fm-3m", "property": "Seebeck coefficient against doping and temperature", "of": {"carriers": "electrons"}, "method": {"name": "Boltzmann equation at a constant relaxation time, on HSE06's bands with spin–orbit coupling, as our own script fitted them to its levels and r²SCAN's", "program": "The DFT code and BoltzTraP2 26.3.1", "known_error": "In our tests on 16 doped crystals with gaps under 1 eV in r²SCAN, it missed 66 measured coefficients by 20 μV/K in the median, and nine in ten by under 70."}, "notes": ["BoltzTraP2 interpolated the bands from 179 k-points that symmetry leaves distinct, and misses further points near the edges by about 1 meV.", "Each mass is that of one parabolic band with as many electrons and the same conductivity or Seebeck coefficient. Those are of the electrons alone, and count the undoped crystal's own among them.", "While one sign of carrier conducts, the coefficient depends on how the relaxation time changes with energy, and not on its length. The second set of values has scattering in proportion to the density of states, which in doped crystals missed measurements by more, nearly always falling short, and sometimes had the wrong sign.", "The highest power factor is sought among the dopings of 10¹⁷ to 10²¹ per cm³ that give the coefficient the carriers' own sign, and leave the Fermi level within 0.5 eV of the gap.", "Doping only moves the Fermi level in the static crystal's bands, which is crude at 10²¹ per cm³. Phonon drag and polarons are left out, and whether the crystal can be so doped or so heated isn't calculated."], "caution": "Some of these results are doubtful; see the notes after them.", "structure": {"cell": {"a": 4.498}, "sites": [["Sc", "4a", 0, 0, 0], ["N", "4b", 0.5, 0.5, 0.5]], "relaxed_in": "r²SCAN", "starting_structure": "a measured one from the Crystallography Open Database"}, "values": {"net_doping_per_cm3": [1e+18, 1e+19, 1e+20, 1e+21], "seebeck_coefficient_microvolt_per_K": {"300 K": [-453, -259, -97, -24], "600 K": [-544, -348, -164, -47], "900 K": [-530, -400, -211, -70]}, "seebeck_coefficient_with_scattering_by_density_of_states_microvolt_per_K": {"300 K": [-402, -212, -66, -11], "600 K": [-494, -298, -122, -23], "900 K": [-500, -349, -163, -37]}, "conductivity_over_relaxation_time_1e18_per_ohm_m_s": {"300 K": [0.11, 1.1, 10, 85], "600 K": [0.1, 1.0, 10, 84], "900 K": [0.11, 1.0, 9.7, 83]}, "undoped_seebeck_coefficient_microvolt_per_K": {"600 K": -235, "900 K": -161}, "undoped_seebeck_coefficient_with_scattering_by_density_of_states_microvolt_per_K": {"600 K": -362, "900 K": -264}, "undoped_conductivity_over_relaxation_time_1e18_per_ohm_m_s": {"600 K": 0.0013, "900 K": 0.047}, "undoped_carriers_of_each_sign_per_cm3": {"600 K": 8100000000000000.0, "900 K": 2.9e+17}, "fermi_level_above_the_conduction_band_bottom_eV": {"300 K": [-0.07, -0.01, 0.1, 0.44], "600 K": [-0.2, -0.08, 0.08, 0.43], "900 K": [-0.34, -0.17, 0.04, 0.42]}, "conductivity_mass_in_electron_masses": {"300 K": [0.26, 0.26, 0.27, 0.33], "600 K": [0.27, 0.27, 0.28, 0.33], "900 K": [0.28, 0.28, 0.29, 0.34]}, "seebeck_mass_in_electron_masses": {"300 K": [0.73, 0.73, 0.74, 0.79], "600 K": [0.74, 0.74, 0.75, 0.8], "900 K": [0.75, 0.75, 0.76, 0.8]}, "highest_power_factor_over_relaxation_time_1e10_W_per_m_K2_s": {"300 K": 10, "600 K": 28, "900 K": 49}, "doping_at_that_power_factor_per_cm3": {"300 K": 5e+19, "600 K": 1e+20, "900 K": 3e+20}, "seebeck_coefficient_at_that_power_factor_microvolt_per_K": {"300 K": -133, "600 K": -138, "900 K": -139}, "gap_of_these_bands_eV": 0.91}, "ground_state": {"method": "r²SCAN", "program": "dft", "energy_above_hull_meV_per_atom": 0, "magnetic_order": "none"}, "notes_on_the_results": {"notes": ["The bands are r²SCAN's, corrected by a fit to HSE06's own levels at 68 k-points. Near the edges the fit misses a point that is left out of it by about 1 meV, on average.", "The bands have a gap of 0.91 eV, against a gap of 0.32 eV in r²SCAN with spin–orbit coupling.", "Within 0.3 eV of their bottom, the conduction bands have minima at X (3 valleys). Valleys with a barrier of under 15 meV between them count as one.", "The undoped crystal's own electrons and holes change the coefficient by 10 μV/K or more up to 10¹⁸ per cm³ at 900 K, and the second set's often at heavier doping and lower temperature too. Those values hang on the gap, and on giving electrons and holes the same relaxation time.", "The undoped values hang on the gap, and the coefficient above all on the assumption that electrons and holes have the same relaxation time. At 600 K they hold only for a perfect crystal, since a real one's defects can outnumber so few carriers. At 300 K the gap is too wide for the sums to give them.", "The remaining notes are on the crystal's structure and ground state.", "In r²SCAN, a gap as narrow as this crystal's is often half the real one, or less."]}, "run_times": {"this_property": ["r²SCAN+SOC single point with band energies, 6 runs (2 atoms, 9×9×9 k-mesh): from 2 s (bands at 11 k-points) to 6 s (bands at 72 k-points) on 4 vCPUs, summing to 20 s.", "Gaussian-process model of a hybrid's correction to the bands, 3 runs: 1 s each on 4 vCPUs (AMD EPYC), summing to 3 s.", "HSE06+SOC single point with band energies, 2 runs (2 atoms, 7×7×7 k-mesh, light settings): 71 s (bands at 20 k-points) and 1.8 min (bands at 28 k-points) on 16 vCPUs.", "BoltzTraP2, band interpolation and Boltzmann transport (2 atoms, 4 bands, 179 irreducible k-points): 30 s on 4 vCPUs (AMD EPYC).", "BoltzTraP2, band interpolation and search for valleys (2 atoms, 4 bands, 179 irreducible k-points): 32 s on 4 vCPUs (AMD EPYC).", "Together these used 53 vCPU-minutes."]}}